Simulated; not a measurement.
{"formula": "Ag2(NH3)(N5)2", "space_group": "P2_1/c", "property": "relaxed structure and formation energy", "method": {"name": "r²SCAN", "program": "dft", "known_error": "On compounds other than oxides and halides in our tests, it missed measured formation enthalpies by 0.06 eV per atom and volumes by 1.6% on average. Its competing phases and elements may have used any of our builds. Put on one zero, their energies agreed within 0.13 meV per atom in nine of ten, but about one magnetic run in fifty ended in another state."}, "notes": ["The hull is built from a list of measured and predicted phases of these elements, in the same method. Most of those were relaxed by a learned potential and then loosely by DFT, which in a few left the potential's cell as it was.", "In our tests the cohesive energies of 22 transition metals missed by 0.4 eV per atom on average, and a compound carries its elements' errors in proportion.", "A label such as Ag1 counts that element's sites, in the structure's order.", "The formation energy is relative to fcc Ag, N₂ molecules and H₂ molecules.", "Our list of phases has no other structure of this formula, so none was compared.", "The gap in r²SCAN is typically 20 to 30% too narrow, by our tests."], "values": {"formation_energy_eV_per_atom": 0.295, "energy_above_hull_meV_per_atom": 390, "cohesive_energy_eV_per_atom": 3.79, "band_gap_eV": 3.41, "gap_is_direct": false, "least_direct_gap_eV": 3.43, "density_g_per_cm3": 3.21, "volume_Å3_per_atom": 12.04, "magnetic_order": "none", "dimensions_of_bonding": 3, "is_polar": false, "nearest_neighbours_Å": {"N–H": 1.02, "N–N": 1.31, "Ag–N": 2.11}, "neighbours": {"Ag1": "2 N at 2.11 Å (180° apart)", "Ag2": "6 N (2 at 2.35, 2 at 2.53 and 2 at 2.68 Å) [AgN₆ octahedron, uneven bonds, angles 84 to 96°]", "Ag3": "4 N at 2.31 to 2.38 Å [AgN₄, with angles of 94 to 141°]", "N1, N3 and N7": "2 N at 1.31 to 1.32 Å (107 to 108° apart)", "N2, N4, N6, N8, N9 and N11": "2 N at 1.31 to 1.33 Å (108 to 109° apart) and 1 Ag at 2.31 to 2.53 Å", "N5": "3 H at 1.02 Å and 1 Ag at 2.11 Å", "N10": "2 N at 1.32 Å (107° apart) and 1 Ag at 2.68 Å", "H1 and H2": "1 N at 1.02 Å, facing 1 N at 2.15 to 2.21 Å (N–H···N 148 to 160°)", "H3": "1 N at 1.02 Å, facing 1 N at 2.30 Å (N–H···N 147°)"}, "shortest_distances_of_other_pairs_Å": {"Ag–Ag": 3.99}, "lowest_mixture_of_other_formulas": [{"formula": "N2", "space_group": "Pa-3", "share_of_atoms": 0.625, "formation_energy_eV_per_atom": -0.016, "structure_is_from": "the Materials Project"}, {"formula": "NH3", "space_group": "P2_13", "share_of_atoms": 0.25, "formation_energy_eV_per_atom": -0.34, "structure_is_from": "the Materials Project"}, {"formula": "Ag", "share_of_atoms": 0.125}], "energy_above_that_mixture_meV_per_atom": 390}, "measured": ["Measured at 220 K: a = 9.093 Å, b = 9.107 Å, c = 9.850 Å and β = 108.85° (Zhang et al., CrystEngComm, 2022; COD 7244324). The relaxed volume is 0.2% smaller. In the measured cell, the relaxed fractional coordinates put every atom but H within 0.10 Å of its measured place, and every H within 0.23 Å. A measured place of H is often rough, above all where it was found with X-rays, which hardly see H and put it too near the atom that it is bonded to.", "Measured: volume 12.06 Å³/atom (220 K, diffraction)."], "structure": {"cell": {"a": 9.047, "b": 9.049, "c": 9.928, "beta": 108.55}, "sites": [["Ag", "2a", 0, 0, 0], ["Ag", "2d", 0.5, 0, 0.5], ["Ag", "4e", 0.2405, 0.1752, 0.7447], ["N", "4e", 0.003, 0.6002, 0.1849], ["N", "4e", 0.0128, 0.0408, 0.6546], ["N", "4e", 0.1287, 0.5927, 0.9069], ["N", "4e", 0.1453, 0.1358, 0.3585], ["N", "4e", 0.1881, 0.6382, 0.6078], ["N", "4e", 0.2263, 0.0164, 0.4153], ["N", "4e", 0.3934, 0.6403, 0.4084], ["N", "4e", 0.3996, 0.5378, 0.3162], ["N", "4e", 0.4203, 0.1927, 0.1715], ["N", "4e", 0.4856, 0.0699, 0.2337], ["N", "4e", 0.495, 0.236, 0.0836], ["H", "4e", 0.1512, 0.7257, 0.6533], ["H", "4e", 0.2354, 0.6775, 0.5345], ["H", "4e", 0.2739, 0.5849, 0.6837]], "relaxed_in": "r²SCAN", "before_relaxation": {"source": "a measured one from the Crystallography Open Database", "space_group": "P2_1/c", "cell": {"a": 9.093, "b": 9.107, "c": 9.85, "beta": 108.85}, "sites": [["Ag", "2a", 0, 0, 0], ["Ag", "2d", 0.5, 0, 0.5], ["Ag", "4e", 0.2444, 0.1697, 0.7496], ["N", "4e", 0.0044, 0.6021, 0.195], ["N", "4e", 0.0129, 0.0383, 0.6584], ["N", "4e", 0.1261, 0.5879, 0.9086], ["N", "4e", 0.1469, 0.1368, 0.354], ["N", "4e", 0.1862, 0.6405, 0.6031], ["N", "4e", 0.2248, 0.0193, 0.4176], ["N", "4e", 0.3923, 0.6426, 0.4089], ["N", "4e", 0.3993, 0.5408, 0.317], ["N", "4e", 0.4253, 0.1989, 0.175], ["N", "4e", 0.4861, 0.0741, 0.2322], ["N", "4e", 0.4983, 0.2405, 0.0846], ["H", "4e", 0.1554, 0.7062, 0.6567], ["H", "4e", 0.217, 0.6881, 0.5369], ["H", "4e", 0.2658, 0.5873, 0.6599]]}}, "notes_on_the_results": {"notes": ["DFT reaches this structure both by itself and after a learned potential has taken the relaxation's first steps. No distortion of lower symmetry was looked for, except any that an order of spins or orbitals brings, so the crystal may be unstable against one.", "No moments survive from a start with parallel spins.", "The band gap is indirect, from the zone-boundary point k = (0.5, 0, 0) to a point near k = (0.25, 0.25, −0.08). At their nearest, the two edges' k-points lie 0.27 Å⁻¹ apart. The least direct gap lies at a point near k = (0.25, 0, 0.08). Here k is in the reciprocal axes of the conventional cell."]}, "run_times": {"relaxation_and_ground_state": ["The learned potential PET-MAD, first guess at the structure, which DFT may not use (64 atoms): 19 s on 4 vCPUs (Intel Xeon).", "r²SCAN single point, 2 runs (64 atoms, spin-polarised): 10 s (18 k-points) and 12 s (16 k-points) on 16 vCPUs (AMD EPYC).", "r²SCAN relaxation, 4 runs (64 atoms): from 14 s (12 k-points, 5 steps) to 38 s (16 k-points, 12 steps) on 16 vCPUs (AMD EPYC), summing to 89 s.", "r²SCAN single point with band energies, 3 runs (64 atoms, 18 k-points): from 11 s (bands at 10 k-points) to 32 s (bands at 61 k-points) on 16 vCPUs (AMD EPYC), summing to 61 s.", "Together these used 47 vCPU-minutes."]}}